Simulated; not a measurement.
{"material": "amorphous Si₇₉La₂₁ oxynitride with 21% N", "family": "silicate glasses and oxynitrides", "design": {"base": "Si", "second": "La", "second_percent": 21, "third": null, "third_percent": 0, "fourth": null, "fourth_percent": 0, "nitrogen": 21}, "nominal_atomic_percent": {"La": 7.74, "N": 13.26, "O": 49.9, "Si": 29.1}, "method": "One cell of this glass, which learned potentials quenched from the melt and DFT then relaxed. One cell's values scatter about the glass's. Springs kept the hot anions from pairing. So fast a quench leaves more disorder than a real glass has, and the composition may really crystallise or unmix. VASP then calculated the cells in r²SCAN+rVV10 at one k-point, without spin. A cell counts as relaxed if no force is over 0.15 eV/Å. A learned potential proposes how the ions follow a strain or a field, and directions in which it slides are pinned. That can leave one cell's modulus a fifth too high. The moduli are Voigt's averages, an upper bound. Neighbours are counted within 1.32 times the cation's usual distance to its three nearest anions, and their means are over the cations. The mean bond length averages each kind of bond's median. The formation energy is from the elements' crystals and molecules, whose runs had their own cutoff and k-meshes, with no correction. The electrons' responses are plain r²SCAN's. The spectrum is of independent electrons on a finer mesh, with the empty bands raised by HSE06's shift. Tauc's line is fitted where α is 30,000 to 200,000 per cm, and no gap is given where it ends well below the cells' lowest transitions. The index is at 633 nm, from ε∞ in a finite field, with that spectrum's dispersion.", "check_against_measurements": {"summary": "Against measurements on dense films and bulk glasses of oxides and oxynitrides, this method's mean error, and its root-mean-square error in a change, were: density 1% low and 5% (45 cases); Young's modulus 18% low and 21% (29 cases); index 1% high and 3% (34 cases); dielectric constant κ 3% low and 37% (76 cases); Tauc gap 13% low and 23% (31 cases, and 1 with no value). Over amorphous materials of all sorts, they were 1% high and 2% for 50 bond lengths, and 1% high and 13% for 53 coordination numbers. No formation energy or thermal conductivity was compared.", "properties": {"density": {"bar": "met", "least_change_taken_as_resolved": "12%"}, "Young's modulus": {"bar": "missed, with an error in a change of 21% (23% among films), against a bar of 11% and 64% for predicting no change", "least_change_taken_as_resolved": "26%"}, "refractive index": {"bar": "missed, with an error in a change of 4.1% among films, against a bar of 3.5% and 19% for predicting no change", "least_change_taken_as_resolved": "7%"}, "dielectric constant κ": {"bar": "missed, with an error in a change of 37% (45% among films), against a bar of 15% and 90% for predicting no change", "least_change_taken_as_resolved": "57%"}, "Tauc gap": {"bar": "missed, with an error in a change of 23%, against a bar of 9% and 39% for predicting no change", "least_change_taken_as_resolved": "26%"}, "mean bond length": {"bar": "missed, with an error in a change of 2.7% among films, against a bar of 2% and 22% for predicting no change", "least_change_taken_as_resolved": "4%"}, "mean coordination number": {"bar": "missed, with an error in a change of 13% (15% among films), against a bar of 10% and 69% for predicting no change", "least_change_taken_as_resolved": "17%"}}}, "atoms_in_the_cell": {"La": 7, "N": 13, "O": 49, "Si": 29}, "density_g_per_cm3": 3.476, "youngs_modulus_gpa": 98.362, "mean_coordination": 4.528, "mean_bond_length_angstrom": 1.899, "formation_energy_ev_per_atom": -2.705, "bulk_modulus_gpa": 72.844, "shear_modulus_gpa": 38.575, "failures": [], "structure_from_the_learned_potential": {"cubic_cell_side_angstrom": 10.962, "positions_angstrom": {"La": [[9.228, 2.3, 1.615], [5.952, 4.146, 6.591], [10.939, 7.583, 8.467], [5.699, 3.988, 10.549], [7.129, 0.185, 5.784], [2.012, 0.278, 3.526], [1.404, 4.539, 2.531]], "N": [[5.898, 2.076, 1.222], [1.772, 9.685, 1.701], [4.373, 8.508, 5.521], [4.768, 6.576, 4.028], [9.028, 6.437, 1.441], [8.895, 7.003, 7.079], [2.498, 6.699, 1.353], [4.149, 10.743, 0.76], [5.734, 1.178, 9.677], [2.069, 4.15, 7.319], [4.697, 8.246, 2.03], [5.335, 3.84, 3.437], [2.382, 6.595, 8.778]], "O": [[7.087, 6.223, 10.483], [2.777, 2.542, 3.401], [3.973, 8.701, 8.118], [6.346, 6.579, 6.274], [8.409, 2.288, 9.915], [2.532, 8.964, 10.194], [0.208, 3.364, 5.583], [8.767, 4.451, 5.851], [9.725, 3.234, 7.864], [0.483, 9.698, 7.78], [3.565, 2.342, 0.055], [7.74, 4.161, 0.843], [4.417, 4.627, 8.689], [5.099, 5.667, 1.469], [6.563, 10.253, 2.059], [1.006, 2.681, 1.064], [7.696, 2.228, 3.266], [9.251, 1.725, 5.686], [8.041, 0.151, 0.05], [7.239, 4.172, 8.614], [7.258, 5.583, 3.226], [3.927, 5.934, 6.595], [0.096, 5.81, 6.386], [5.199, 1.492, 3.916], [4.936, 10.798, 7.166], [1.507, 2.837, 9.476], [4.26, 10.045, 3.503], [2.574, 10.329, 6.283], [4.668, 7.344, 10.366], [7.857, 0.187, 8.225], [8.824, 10.555, 4.374], [3.583, 1.876, 8.199], [9.375, 4.866, 9.968], [0.161, 7.653, 2.266], [4.061, 3.117, 5.746], [1.213, 1.392, 7.319], [6.629, 7.82, 8.487], [10.305, 7.915, 10.585], [6.134, 2.006, 7.182], [9.427, 6.422, 4.308], [6.84, 8.806, 10.914], [1.779, 0.503, 10.62], [2.413, 8.146, 3.684], [0.335, 10.948, 5.369], [9.856, 4.324, 2.777], [10.675, 1.27, 3.296], [7.184, 9.026, 6.224], [8.984, 9.164, 1.549], [1.903, 5.086, 4.596]], "Si": [[1.921, 2.108, 10.844], [1.747, 8.047, 2.162], [8.406, 5.475, 0.212], [1.087, 10.803, 6.836], [6.376, 7.587, 10.015], [2.117, 2.562, 7.997], [4.161, 2.806, 4.211], [4.845, 1.254, 0.243], [5.641, 5.46, 3.08], [4.119, 6.968, 1.135], [8.88, 5.629, 2.981], [2.522, 10.182, 0.32], [4.965, 9.899, 2.017], [5.05, 1.22, 8.066], [9.476, 6.004, 5.885], [1.19, 4.627, 5.934], [9.719, 3.164, 6.245], [8.695, 3.658, 9.037], [4.843, 6.905, 5.687], [7.652, 9.809, 0.935], [9.925, 7.865, 1.172], [3.157, 5.344, 7.951], [3.942, 9.566, 6.752], [7.375, 7.687, 7.01], [4.068, 8.271, 3.765], [3.292, 7.863, 9.305], [7.528, 0.875, 9.588], [9.965, 0.635, 4.597], [6.16, 2.376, 2.845]]}}, "structure_relaxed_by_dft": {"cubic_cell_side_angstrom": 10.956, "positions_angstrom": {"La": [[9.193, 2.293, 1.603], [5.955, 4.151, 6.591], [10.929, 7.582, 8.465], [5.68, 3.994, 10.544], [7.133, 0.169, 5.782], [1.999, 0.265, 3.514], [1.382, 4.554, 2.519]], "N": [[5.919, 2.064, 1.221], [1.764, 9.672, 1.688], [4.366, 8.508, 5.514], [4.775, 6.576, 4.025], [8.992, 6.442, 1.454], [8.889, 6.986, 7.097], [2.498, 6.698, 1.343], [4.151, 10.734, 0.755], [5.747, 1.186, 9.668], [2.076, 4.151, 7.301], [4.693, 8.246, 2.036], [5.308, 3.831, 3.42], [2.373, 6.583, 8.786]], "O": [[7.083, 6.217, 10.465], [2.759, 2.517, 3.422], [3.956, 8.7, 8.105], [6.341, 6.572, 6.27], [8.431, 2.278, 9.923], [2.541, 8.967, 10.184], [0.214, 3.359, 5.57], [8.759, 4.447, 5.842], [9.724, 3.229, 7.859], [0.504, 9.691, 7.771], [3.575, 2.346, 0.073], [7.736, 4.157, 0.846], [4.418, 4.623, 8.684], [5.106, 5.673, 1.467], [6.56, 10.242, 2.075], [1.004, 2.679, 1.062], [7.689, 2.237, 3.284], [9.245, 1.724, 5.672], [8.033, 0.152, 0.064], [7.235, 4.149, 8.616], [7.251, 5.545, 3.243], [3.92, 5.944, 6.595], [0.096, 5.804, 6.384], [5.193, 1.485, 3.919], [4.943, 10.791, 7.166], [1.533, 2.864, 9.471], [4.249, 10.045, 3.504], [2.581, 10.348, 6.258], [4.668, 7.347, 10.356], [7.865, 0.179, 8.228], [8.818, 10.537, 4.358], [3.593, 1.87, 8.199], [9.376, 4.861, 9.971], [0.158, 7.626, 2.264], [4.068, 3.118, 5.752], [1.214, 1.398, 7.324], [6.612, 7.83, 8.48], [10.286, 7.896, 10.583], [6.143, 2.004, 7.155], [9.41, 6.435, 4.314], [6.84, 8.795, 10.922], [1.794, 0.511, 10.599], [2.401, 8.143, 3.677], [0.33, 10.955, 5.365], [9.854, 4.332, 2.777], [10.659, 1.261, 3.274], [7.176, 9.008, 6.212], [8.989, 9.168, 1.562], [1.903, 5.092, 4.583]], "Si": [[1.933, 2.117, 10.834], [1.738, 8.039, 2.154], [8.397, 5.477, 0.217], [1.094, 10.807, 6.824], [6.372, 7.587, 10.01], [2.129, 2.571, 7.984], [4.152, 2.801, 4.214], [4.858, 1.25, 0.246], [5.635, 5.451, 3.084], [4.12, 6.972, 1.137], [8.868, 5.63, 2.989], [2.523, 10.181, 0.316], [4.961, 9.898, 2.019], [5.065, 1.223, 8.058], [9.468, 6.004, 5.887], [1.193, 4.625, 5.923], [9.718, 3.161, 6.238], [8.699, 3.65, 9.039], [4.837, 6.906, 5.681], [7.65, 9.801, 0.951], [9.908, 7.853, 1.181], [3.155, 5.344, 7.948], [3.941, 9.57, 6.741], [7.37, 7.675, 7.011], [4.059, 8.272, 3.764], [3.285, 7.859, 9.295], [7.534, 0.875, 9.592], [9.954, 0.633, 4.584], [6.152, 2.37, 2.846]]}}, "run_times": ["melt and quench on the learned potential PET-MAD-S 1.6 (with VASP's single points, to correct its pressure), 6 runs (95 to 103 atoms): 5,877 to 8,955 s each on 4 vCPUs (AMD EPYC).", "r²SCAN+rVV10 relaxation in VASP, 6 runs (95 to 103 atoms): 268 to 1,164 s each on 16 vCPUs (AMD EPYC, Intel Xeon).", "r²SCAN response to a field in VASP, 4 runs (95 to 103 atoms): 1,688 to 2,919 s each on 16 vCPUs (AMD EPYC).", "r²SCAN+rVV10 force constants in VASP, 4 runs (95 to 103 atoms): 593 to 1,526 s each on 16 vCPUs (AMD EPYC, Intel Xeon).", "r²SCAN+rVV10 elastic constants in VASP, 6 runs (95 to 103 atoms): 773 to 1,616 s each on 16 vCPUs (AMD EPYC, Intel Xeon).", "HSE06 levels in VASP, 4 runs (95 to 103 atoms): 157 to 369 s each on 16 vCPUs (AMD EPYC, Intel Xeon).", "r²SCAN optical spectrum in VASP, 4 runs (95 to 103 atoms): 763 to 1,176 s each on 16 vCPUs (AMD EPYC, Intel Xeon).", "r²SCAN response to a field in VASP (again, by damped steps, as the Born charges had missed their sum rule) (98 atoms): 2,802 s on 16 vCPUs (AMD EPYC)."]}